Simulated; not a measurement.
{"formula": "Sr2(VO)3(SeO3)5", "space_group": "Pnma", "property": "relaxed structure and ground state", "method": {"name": "r²SCAN", "program": "dft", "in_general": "The crystal is relaxed with density functional theory in a plane-wave PAW code, using r²SCAN, a meta-GGA functional, with spin. DFT starts from a learned potential's guess (PET-MAD or PET-OMat) where that lies near the starting structure, and from the starting structure too where the guess goes far. A few collinear magnetic orders are tried wherever a moment survives, and the relaxation keeps the starting symmetry unless such an order lowers it. All this is at 0 K, for perfectly ordered crystals, without zero-point energy, spin–orbit coupling, a Hubbard U or long-range dispersion forces."}, "values": {"volume_Å3_per_atom": 14.54, "density_g_per_cm3": 4.12, "formation_energy_eV_per_atom": -1.839, "cohesive_energy_eV_per_atom": 4.75, "band_gap_eV": 1.88, "least_direct_gap_eV": 1.88, "magnetic_order": "antiferromagnetic", "net_spin_moment_μB_per_formula_unit": 0.0, "largest_atomic_spin_moment_μB": 0.7}, "structure": {"cell": {"a": 16.821, "b": 10.674, "c": 9.07}, "sites": [["Sr", "4c", 0.1908, 0.25, 0.1055], ["Sr", "4c", 0.2812, 0.25, 0.6416], ["V", "4c", 0.4782, 0.25, 0.5211], ["V", "8d", 0.1591, 0.5071, 0.4663], ["Se", "4c", 0.0615, 0.25, 0.5986], ["Se", "8d", 0.0475, 0.0193, 0.1814], ["Se", "8d", 0.1844, 0.5202, 0.8185], ["O", "4c", 0.0419, 0.25, 0.7779], ["O", "4c", 0.4324, 0.25, 0.3656], ["O", "8d", 0.0597, 0.1152, 0.0293], ["O", "8d", 0.0861, 0.6027, 0.4553], ["O", "8d", 0.0911, 0.6153, 0.1171], ["O", "8d", 0.1233, 0.0852, 0.2793], ["O", "8d", 0.1311, 0.1299, 0.5988], ["O", "8d", 0.2164, 0.5663, 0.6453], ["O", "8d", 0.2393, 0.6202, 0.9183], ["O", "8d", 0.2481, 0.1052, 0.8579]], "relaxed_in": "r²SCAN", "starting_structure": "a measured one from the Crystallography Open Database", "before_relaxation": {"space_group": "Pnma", "cell": {"a": 16.921, "b": 10.644, "c": 9.059}, "sites": [["Sr", "4c", 0.191, 0.25, 0.1143], ["Sr", "4c", 0.2824, 0.25, 0.6449], ["V", "4c", 0.4794, 0.25, 0.5207], ["V", "8d", 0.1593, 0.5076, 0.4694], ["Se", "4c", 0.0628, 0.25, 0.6036], ["Se", "8d", 0.0471, 0.0187, 0.1825], ["Se", "8d", 0.1854, 0.5195, 0.8214], ["O", "4c", 0.044, 0.25, 0.7813], ["O", "4c", 0.4323, 0.25, 0.368], ["O", "8d", 0.0604, 0.1154, 0.0331], ["O", "8d", 0.0889, 0.6065, 0.4646], ["O", "8d", 0.0898, 0.6157, 0.1191], ["O", "8d", 0.1215, 0.0827, 0.2831], ["O", "8d", 0.1302, 0.1305, 0.6005], ["O", "8d", 0.2172, 0.5653, 0.6505], ["O", "8d", 0.2394, 0.6199, 0.9219], ["O", "8d", 0.2482, 0.1059, 0.8604]]}}, "measured": ["The calculation began from the structure of COD 4317369 (Zhang et al., Inorganic Chemistry, 2010, doi:10.1021/ic1020737)."], "notes_on_the_results": {"notes": ["Relaxed Sr₂(VO)₃(SeO₃)₅: space group Pnma, 112 atoms in the primitive cell, 14.54 Å³ per atom, 4.12 g/cm³", "Neighbours: Sr1 has 8 O at 2.53 to 2.89 Å [distorted SrO₈ cube; 2 more O at 3.37 Å]. Sr2 has 8 O at 2.48 to 2.86 Å [distorted SrO₈ cube]. V1 and V2 have 6 O (1 at 1.60 to 1.61 and 5 at 1.95 to 2.23 Å) [VO₆ octahedron, uneven bonds, angles 69 to 109°]. Se1, Se2 and Se3 have 3 O at 1.66 to 1.75 Å [SeO₃ trigonal pyramid]. O1 has 1 Se at 1.66 Å and 1 V at 2.11 Å (Se–O–V 161°). O2 and O4 have 1 V at 1.60 to 1.61 Å. O3, O5, O6 and O7 have 1 Se at 1.71 to 1.74 Å, 1 V at 1.95 to 2.05 Å (Se–O–V 117 to 136°) and 1 Sr at 2.59 to 2.86 Å. O8 and O9 have 1 Se at 1.68 to 1.73 Å, 1 V at 1.99 to 2.23 Å and 1 Sr at 2.48 to 2.53 Å. O10 has 1 Se at 1.75 Å, 1 V at 2.12 Å (Se–O–V 100°) and 2 Sr at 2.56 and 2.89 Å. The shortest Sr–V distance is 3.49 Å.", "Formation energy: −1.839 eV per atom, from fcc Sr (space group Fm-3m, ferromagnetic in r²SCAN, unlike the real metal; the moments lower it by about 8 meV per atom), bcc V (space group Im-3m), trigonal Se (space group P3_121) and O₂ molecules.", "Magnetism: antiferromagnetic, with no net moment. Spins are opposed in all of the V2–V2 pairs at 5.18 Å and in half of the V1–V2 pairs at 5.32 Å. The moments within atomic spheres, whose radii are about 0.4 of each atom's shortest bond and so grow with it, are V1 ±0.70, V2 ±0.69, O2 ±0.11, O4 ±0.11 μB. A doubled cell would be over our limit of 160 atoms, so spins that are one cell apart were parallel in every start.", "This is the lowest state found from 44 collinear starts. On the structure relaxed from parallel spins, rougher runs with fewer k-points give the states these energies in meV per V, by the share of pairs that are opposed: this order (all of V2–V2 at 5.18 Å, half of V1–V2 at 5.32 Å and all of V2–V2 at 5.39 Å), −1.8; all of V2–V2 at 5.18 Å, half of V1–V2 at 5.32 Å and none of V2–V2 at 5.39 Å, −1.7; half of V2–V2 at 5.18 Å, 3/4 of V1–V2 at 5.32 Å and half of V2–V2 at 5.39 Å, −1.6; parallel, 0. With the full k-points, and relaxed only where that promised a gain, this state lies 1.8 meV per V below parallel spins. Relaxing this order promised next to no gain, so its structure is the one to which the parallel start relaxed. The list leaves out further states, from −1.5 up.", "Band gap (r²SCAN): 1.88 eV, direct, at the zone-boundary point k = (0, 0.5, 0). The valence bands are as high at the zone-boundary point k = (0, 0, 0.5), to within 0.01 eV. Here k is in the reciprocal axes of the conventional cell."]}, "run_times": {"this_calculation": ["The learned potential PET-OMat, first guess at the structure, which DFT may not use (112 atoms): 34 s on 4 vCPUs (AMD EPYC).", "r²SCAN single point, 49 runs (112 atoms): from 13 s (4 k-points, light settings) to 7.7 min (24 k-points, spin-polarised) on 16 vCPUs, summing to 48 min.", "r²SCAN relaxation (112 atoms, 8 k-points, spin-polarised, 8 steps): 2.9 min on 16 vCPUs (AMD EPYC).", "r²SCAN single point with band energies, 2 runs (112 atoms, 24 k-points, spin-polarised): 8.9 min (bands at 29 k-points) and 10 min (bands at 40 k-points) on 16 vCPUs.", "Together these used 19 vCPU-hours."]}}